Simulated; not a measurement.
{"formula": "Cs2TlIn3F12", "space_group": "R-3m", "property": "effective masses", "method": {"name": "r²SCAN without spin–orbit coupling or phonons, as the bare bands' conductivity masses, averaged over each edge's carriers at 300 K", "program": "The DFT code and BoltzTraP2 26.3.1", "known_error": "We have no test on bands as narrow as its holes', whose masses depend strongly on the functional, and whose real carriers often hop as small polarons, while in our tests the electrons' masses of 12 semiconductors were 8% off HSE06's."}, "notes": ["A carrier's mass is the harmonic mean over directions.", "The distance to the next band is the least at one k-point, among the states within 0.1 eV of the edge.", "Spin–orbit coupling on its heavy atoms can change the masses markedly.", "Values are capped at 50 mₑ. A heavier mass is only rough, and the interpolation's noise can make it far too light.", "Coordinates of k are in the reciprocal axes of the conventional cell.", "The remaining notes are on the crystal's structure and ground state.", "Without spin–orbit coupling, the gap in r²SCAN of a halide of Tl or Pb is typically about 10% too narrow."], "values": {"electron_mass_mₑ": 1.5, "electron_masses_by_direction_mₑ": {"in the ab plane": 1.0, "along c": 16}, "electron_density_of_states_mass_mₑ": 2.3, "effective_density_of_conduction_states_at_300_K_per_cm3": 8.7e+19, "conduction_bottom_at": "zone-boundary point k = (0, 0, 1.5)", "distance_to_the_next_conduction_band_eV": 1.69, "hole_mass_mₑ": 12, "hole_masses_by_direction_mₑ": {"in the ab plane": 8.8, "along c": "over 50"}, "hole_density_of_states_mass_mₑ": 18, "effective_density_of_valence_states_at_300_K_per_cm3": 1.9e+21, "valence_top_at": "near k = (0.31, 0.38, 0.5)", "distance_to_the_next_valence_band_eV": 1.38}, "structure": {"cell": {"a": 7.994, "c": 18.964}, "sites": [["Cs", "6c", 0, 0, 0.3829], ["Tl", "3a", 0, 0, 0], ["In", "9d", 0.5, 0, 0.5], ["F", "18h", 0.1287, 0.8713, 0.1527], ["F", "18h", 0.1476, 0.8524, 0.7279]], "relaxed_in": "r²SCAN", "starting_structure": "a calculated one from the Alexandria database"}, "ground_state": {"method": "r²SCAN", "program": "dft", "energy_above_hull_meV_per_atom": 15, "magnetic_order": "none"}, "notes_on_the_results": {"notes": ["Holes, whose edge lies at a point near k = (0.31, 0.38, 0.5): 8.75 mₑ in the ab plane and 73 along c, with a harmonic mean of 12.4. Their density-of-states mass, with all bands and valleys, is 18.1 mₑ. At the edge's own wavevector, the next band lies 1.54 eV lower. Among the states within 0.1 eV of the edge, that vertical distance falls to about 1.38 eV."]}, "run_times": {"this_property": ["r²SCAN single point with band energies (18 atoms, 3×3×3 k-mesh, bands at 28 k-points): 20 s on 4 vCPUs (Intel Xeon).", "r²SCAN single point with band energies, 3 runs (18 atoms, 3×3×3 k-mesh): from 17 s (bands at 170 k-points) to 42 s (bands at 320 k-points) on 16 vCPUs, summing to 81 s.", "BoltzTraP2, band interpolation and Boltzmann transport (18 atoms, 2 bands, 158 irreducible k-points): 3 s on 4 vCPUs (AMD EPYC).", "Together these used 23 vCPU-minutes."]}}